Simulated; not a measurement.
{"formula": "TiSiO4", "space_group": "F-43m", "property": "point defect", "of": {"defect": "Si on Ti's site"}, "method": {"name": "HSE06 supercell at one k-point, with the atoms held where r²SCAN left them after a search in PBEsol, and corrected for its size", "program": "VASP 6.6.1, with our DFT code for the band gap and the permittivities, and pydefect 0.10.1 for the correction"}, "notes": ["An electron that might trap itself beside it wasn't sought.", "The remaining notes are on the crystal's structure and ground state.", "In a wide-gap oxide of Ti, V, Nb, Ta, Mo or W, the gap in r²SCAN is typically 0 to 15% below the measured edge of absorption, by our tests."], "caution": "Some of these results are doubtful; see the notes after them.", "structure": {"cell": {"a": 7.89}, "sites": [["Ti", "4a", 0, 0, 0], ["Si", "4c", 0.25, 0.25, 0.25], ["O", "16e", 0.1316, 0.1316, 0.1316]], "relaxed_in": "r²SCAN", "starting_structure": "a calculated one from the Alexandria database"}, "values": {"stable_charges": null, "transition_levels": null}, "ground_state": {"method": "r²SCAN", "program": "our DFT code", "energy_above_hull_meV_per_atom": 85, "magnetic_order": "none"}, "notes_on_the_results": {"notes": ["Charges from +2 to −2 were calculated, in a supercell of 48 atoms whose images lie 11.2 Å apart. There, at one mean-value k-point, away from Γ, VASP relaxed 17 defect structures with PBEsol, and then, with r²SCAN, the best at each charge that the defect held. A relaxation stops, often at its first step in the second functional, once it is predicted to gain under 4 meV more in the first or 8 meV in the second, and that gain is counted. One that runs out of steps may have up to 50 meV left. The size correction (after Kumagai and Oba) uses a static permittivity of 4.7.", "VASP then ran HSE06 on three of the defect's structures and on the perfect cell, with the atoms held. Those are the states that were stable in r²SCAN or might become so, and the hybrid hasn't tested any other charge. The valence-band top is the perfect cell's highest level, moved by r²SCAN's step from its k-point to the true top, and the gap of 5.9 eV is HSE06's by our DFT code.", "Its levels in HSE06 aren't settled, since not every run finished soundly.", "Counting from the valence-band top, the study from r²SCAN's energies, in the same gap, has (+1/0) at 0.55 eV. That study's energy at a charge of +1 isn't plain r²SCAN's, whose self-interaction tends to spread a carrier. The trapped hole's energy is taken from its orbital, as calculated in the same structure without that carrier. Not all of that study's levels are settled.", "These further numbers aren't settled. By HSE06's own states, at +1 and 0, (+1/0) lies 0.45 eV inside the valence band, and the charge is 0 throughout the gap."], "on_the_method": {"known_error": "This sort of defect wasn't checked systematically, but donors' levels deeper than 0.1 eV were 0.3 eV from measured ones on average, and anion vacancies' 0.5 eV."}}, "run_times": {"this_property": ["Our DFT code, r²SCAN single point (6 atoms, 4×4×4 k-mesh): 4 s on 4 vCPUs (AMD EPYC).", "Our DFT code, HSE06 single point (6 atoms, 4×4×4 k-mesh): 13 s on 16 vCPUs (AMD EPYC).", "Our DFT code, r²SCAN single point with band energies (6 atoms, 6×6×6 k-mesh, bands at 4 k-points): 5 s on 4 vCPUs (AMD EPYC).", "Our DFT code, r²SCAN DFPT Γ-point phonons, permittivity and Born charges with their ground state (6 atoms, 4×4×4 k-mesh, further k-points of its own for the field's response): 20 s on 4 vCPUs (AMD EPYC).", "pydefect, finite-size charge corrections, 20 runs: 2 to 3 s each on 4 vCPUs (AMD EPYC), summing to 43 s.", "Its runs, timed or not, include those on the perfect crystal, and the semilocal search for the defect's structures."]}}